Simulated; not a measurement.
{"molecule": "GaH2(NEt2)", "what": "The cross section and rate for the ionisation of (diethylamido)dihydridogallium by electrons, with its polarisability, in the gas", "formula": "C4H12GaN", "ligands": {"NEt2": "diethylamido"}, "about": "Each species is calculated as one molecule in vacuum, in its lowest form found. Molecules are chosen to fill series, and some have never been made.", "series": ["The ions of MH2(NEt2), in the gas", "The ions of Ga(NEt2)X2, in the gas", "The ions of GaH2X, in the gas", "The ions of GaHₙ(NEt2), in the gas", "The ions of GaH₃₋ₙ(NEt2)ₙ, in the gas"], "method": {"structure": "The lowest form found of the neutral, a singlet, from starts that the learned potential OrbMol-v2 proposed. It was relaxed in ωB97X-D3(BJ), in PySCF.", "cross_section": "The binary-encounter-Bethe (BEB) model of Kim and Rudd (Phys. Rev. A 50, 3954), a formula with no fitted constant, on the binding and kinetic energies of Hartree–Fock orbitals from PySCF 2.15.1. Those are in def2-TZVP. The level with the largest share (99%) of the orbital that ωB97X-D3(BJ)'s ion lacks is moved to ωB97M-V's vertical ionisation energy, as is any that lies above that, and the others keep Hartree–Fock's energies, which are often too deep. The rates depend strongly on those levels, so they're rougher than the peak. It's the total over all the ions that a collision gives, but leaves out excitation followed by autoionisation. Orbitals of like energies are listed together. Atoms beyond Ne have that basis uncontracted, and SBKJC core potentials, after Huo and Kim (Chem. Phys. Lett. 319, 576). Ionisation from those cores is left out.", "on_G₀W₀'s_levels": "The same sum, on ωB97X-D3(BJ)'s orbitals in that basis, with their binding energies from PySCF's G₀W₀ (density-fitted, by analytic continuation), and with no level moved. Each estimates a band of the photoelectron spectrum, without spin–orbit coupling, though beyond about 20 eV a real band often breaks up into satellites. Levels that DFT puts deeper than 40 eV only keep DFT's energies, and are marked so. A level's make-up is Löwdin's, in the free atoms' orbitals.", "dipole_and_polarisability": "ωB97M-V without its VV10 term, in PySCF, with all electrons in x2c-TZVPPall and diffuse functions. The polarisability is the electronic part alone, from the dipole in small static fields."}, "checks_against_measurements": ["On 13 measured peak cross sections of main-group molecules (etchants, CO2 and halides of Si, Ga, Ge and Sn), BEB on Hartree–Fock's levels is off by a mean of 1.54 Å² (20.6%), and it misses the limits that were set beforehand (20% in values, 50% in their differences, and 85% of those with the right sign). Its mean signed error is -9.8%, and its largest is 3.71 Å². Its differences between related molecules are 38% off, and 10 of the 11 that are clearly not zero have the right sign. On those 13, BEB on G₀W₀'s levels is off by 22.7%, and misses the limits too. On 7 more (alcohols, oxides of nitrogen and C2H2), which are too few to judge, the two are off by 12.5% and 20.6%, or 16.1% and 19.5% with a rough value for SiMe4.", "The rates, and the cross sections away from the peak, aren't checked.", "On 240 measured photoelectron bands up to 20 eV, of 50 small closed-shell molecules with no metal (matched in order), G₀W₀ is off by a mean of 0.24 eV (1.6%) and at most 1.0 eV, which passes the limit of 3% that was set beforehand. On 58 measured first bands of closed shells, many with heavy atoms, G₀W₀ is off by a mean of 0.15 eV (1.3%) and at most 0.5 eV, which passes the limit of 3% that was set beforehand. Radicals' aren't checked.", "On 16 measured polarisabilities (of hydrides, halides, three metallocenes and OsO4), ωB97M-V is off by a mean of 0.31 Å³ (3.6%), which passes the limit of 6% that was set beforehand, as do its trends. It had no case like this one, so this counts as unchecked."], "vertical_ionisation_energy_eV": {"ωB97M-V": 8.14, "PBE0-D3(BJ)": 8.0, "r²SCAN-D4": 7.97, "B2GP-PLYP-D3(BJ)": 8.16, "CCSD(T)": 8.25}, "Hartree–Fock_orbitals_[binding_eV,kinetic_eV,electrons]": [[9.3, 42.8, 2, "moved to the ionisation energy"], [11.5, 22.2, 2], [11.7, 40.2, 2], [13.0, 33.3, 2], [13.3, 30.5, 2], [13.9, 29.2, 4], [14.8, 26.0, 2], [15.3, 34.7, 2], [15.4, 27.8, 2], [15.9, 24.9, 2], [17.2, 28.1, 2], [18.1, 26.5, 2], [20.9, 38.9, 2], [23.3, 35.4, 2], [26.0, 42.7, 2], [27.7, 37.0, 2], [31.1, 252.4, 2], [31.5, 349.5, 8], [32.6, 139.5, 2], [122.7, 166.8, 6], [178.7, 88.6, 2], [305.6, 435.9, 8], [422.6, 601.9, 2]], "BEB_cross_section_Å²": {"10 eV": 0.338, "12 eV": 0.764, "15 eV": 2.18, "20 eV": 5.8, "30 eV": 11.1, "50 eV": 15.6, "70 eV": 16.6, "100 eV": 16.2, "200 eV": 13.0, "500 eV": 7.82, "1000 eV": 4.83}, "its_peak": {"eV": 75, "Å²": 16.6}, "BEB_rate_coefficient_for_Maxwellian_electrons_m³_per_s": {"kT = 2 eV": {"value": 4.9e-16, "with_the_methods'_highest_and_lowest_ionisation_energies": [4.6e-16, 5.3e-16]}, "kT = 3 eV": {"value": 3.5e-15, "with_the_methods'_highest_and_lowest_ionisation_energies": [3.4e-15, 3.6e-15]}, "kT = 5 eV": {"value": 2.2e-14, "with_the_methods'_highest_and_lowest_ionisation_energies": [2.1e-14, 2.2e-14]}, "kT = 10 eV": {"value": 1.1e-13, "with_the_methods'_highest_and_lowest_ionisation_energies": [1.1e-13, 1.1e-13]}}, "on_G₀W₀'s_levels": {"G₀W₀_levels_[binding_eV,kinetic_eV,electrons,make-up]": [[8.4, 44.0, 2, "66% N 2p"], [11.0, 24.8, 2, "62% H 1s, 31% Ga 4p"], [11.0, 42.8, 2, "31% H 1s, 30% N 2p"], [12.3, 33.7, 2, "48% C 2p, 38% H 1s"], [12.6, 32.3, 2, "50% C 2p, 37% H 1s"], [13.2, 29.9, 4, "56% C 2p, 36% H 1s"], [14.0, 28.6, 2, "49% C 2p, 36% H 1s"], [14.1, 35.0, 2, "66% C 2p"], [14.5, 28.9, 2, "62% C 2p, 30% H 1s"], [15.0, 24.8, 2, "40% C 2p, 33% H 1s"], [16.0, 29.1, 2, "56% C 2p, 21% H 1s"], [16.8, 27.6, 2, "40% C 2p, 22% H 1s"], [18.8, 41.5, 2, "31% H 1s, 27% C 2p"], [20.8, 37.2, 2, "36% C 2s, 31% H 1s"], [22.8, 56.8, 2, "39% C 2s, 25% H 1s"], [24.2, 54.0, 2, "55% C 2s, 25% H 1s"], [25.8, 341.2, 10, "96% Ga 3d"], [27.5, 57.3, 2, "40% N 2s, 27% C 2s"], [104.8, 165.6, 6, "100% Ga 3p", "DFT's"], [155.7, 87.9, 2, "99% Ga 3s", "DFT's"], [279.7, 435.5, 8, "99% C 1s", "DFT's"], [391.7, 601.4, 2, "100% N 1s", "DFT's"]], "BEB_cross_section_Å²": {"10 eV": 0.257, "12 eV": 0.785, "15 eV": 2.61, "20 eV": 6.72, "30 eV": 12.6, "50 eV": 17.3, "70 eV": 18.2, "100 eV": 17.7, "200 eV": 14.2, "500 eV": 8.54, "1000 eV": 5.27}, "its_peak": {"eV": 74, "Å²": 18.3}, "BEB_rate_coefficient_for_Maxwellian_electrons_m³_per_s": {"kT = 2 eV": 5e-16, "kT = 3 eV": 3.8e-15, "kT = 5 eV": 2.4e-14, "kT = 10 eV": 1.3e-13}, "agreement": "Its first level, at 8.43 eV, is 4% above ωB97M-V's vertical ionisation energy. Its peak is 10% above that on Hartree–Fock's levels, and its rate at kT = 3 eV is 10% above theirs."}, "in_ωB97M-V": {"dipole_moment_D": 0.8, "mean_polarisability_Å³": 13.6}, "atoms_in_ωB97X-D3(BJ)_Å": "Ga 0.000 0.000 0.000; H 0.057 -0.289 -1.535; H 1.124 0.664 0.859; C -3.914 -0.241 0.155; C -2.645 -1.094 0.171; N -1.521 -0.481 0.869; C -1.684 -0.278 2.304; C -1.799 -1.571 3.112; H -4.315 -0.078 1.168; H -3.712 0.746 -0.292; H -4.703 -0.733 -0.436; H -2.879 -2.084 0.607; H -2.333 -1.289 -0.867; H -0.814 0.294 2.666; H -2.567 0.357 2.508; H -0.921 -2.214 2.940; H -2.699 -2.147 2.844; H -1.860 -1.348 4.190", "run_times": ["ωB97X-D3(BJ) relaxations of a neutral species, with its vibrations, and its single points in four functionals and with spin–orbit coupling, and its ions at that structure, its Hartree–Fock orbitals and its dipole in small fields, in PySCF (18 atoms): 441 s on 8 vCPUs (AMD EPYC).", "ωB97X-D3(BJ) single points of a neutral and its cation, with the neutral's Hartree–Fock orbitals and G0W0 levels, in PySCF (18 atoms): 176 s on 4 vCPUs (AMD EPYC)."]}